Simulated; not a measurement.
{"formula": "CaGa2O4", "space_group": "Pna2_1", "property": "point defect", "of": {"defect": "N on O's site", "site": ["O", "4a", 0.0921, 0.1338, 0.5157]}, "method": {"name": "HSE06 supercell at one k-point, with the atoms held where r²SCAN left them after a search in PBEsol, and corrected for its size", "program": "VASP 6.6.1, with our DFT code for the band gap and the permittivities, and pydefect 0.10.1 for the correction", "known_error": "Only two deep acceptors' levels were checked, which were 0.06 and 0.13 eV deeper than measured."}, "notes": ["Each charge's spin was chosen at a k-point that splits degenerate levels, and in PBEsol unless another came close there, so a higher one may be the true one. Only the nearest neighbours are listed, so longer bonds may be left out.", "The remaining notes are on the crystal's structure and ground state.", "The gap in r²SCAN is typically 20 to 30% too narrow, by our tests."], "caution": "Some of these results are doubtful; see the notes after them.", "structure": {"cell": {"a": 10.329, "b": 7.727, "c": 9.133}, "sites": [["Ca", "4a", 0.1144, 0.0027, 0], ["Ca", "4a", 0.1796, 0.4933, 0.0482], ["Ga", "4a", 0.094, 0.6853, 0.6717], ["Ga", "4a", 0.1166, 0.2838, 0.6729], ["Ga", "4a", 0.129, 0.6917, 0.3448], ["Ga", "4a", 0.1517, 0.2399, 0.3458], ["O", "4a", 0.0314, 0.4764, 0.6081], ["O", "4a", 0.0423, 0.2404, 0.8529], ["O", "4a", 0.047, 0.1729, 0.1944], ["O", "4a", 0.0921, 0.1338, 0.5157], ["O", "4a", 0.1798, 0.6578, 0.8443], ["O", "4a", 0.1974, 0.4706, 0.3193], ["O", "4a", 0.2058, 0.7455, 0.5223], ["O", "4a", 0.2037, 0.7946, 0.1789]], "relaxed_in": "r²SCAN", "starting_structure": "a measured one from the Crystallography Open Database"}, "values": {"host_band_gap_eV": 4.87, "stable_charges": null, "transition_levels": [{"charges": "+3/+2", "above_valence_band_eV": 1.01, "below_conduction_band_eV": 3.86}, {"charges": "+2/0", "above_valence_band_eV": null, "below_conduction_band_eV": null}, {"charges": "0/-1", "above_valence_band_eV": 2.81, "below_conduction_band_eV": 2.06}]}, "ground_state": {"method": "r²SCAN", "program": "our DFT code", "energy_above_hull_meV_per_atom": 0, "magnetic_order": "none"}, "notes_on_the_results": {"notes": ["Charges from +3 to −1 were calculated, in a supercell of 112 atoms whose images lie 12.0 Å apart. There, at one mean-value k-point, away from Γ, VASP relaxed 20 defect structures with PBEsol, and then, with r²SCAN, the best at each charge that the defect held. A relaxation stops, often at its first step in the second functional, once it is predicted to gain under 4 meV more in the first or 8 meV in the second, and that gain is counted. One that runs out of steps may have up to 50 meV left. The size correction (after Kumagai and Oba) uses a static permittivity of 10.7 to 12.6 by axis. Of three sites it is on the one that is lowest at a charge of −1, by 0.16 and 0.24 eV in PBEsol. Its other charges were started only there, and on another site its levels may differ. Of the eight sites that O has, only three were calculated.", "VASP then ran HSE06 on five of the defect's structures and on the perfect cell, with the atoms held. Those are the states that were stable in r²SCAN or might become so, and the hybrid hasn't tested any other charge. The valence-band top is the perfect cell's highest level, moved by r²SCAN's step from its k-point to the true top, and the gap of 4.9 eV is HSE06's by our DFT code.", "The study in r²SCAN has these doubts. The closed shell at a charge of +1 came out unstable beside a stable open one, from whose structure it wasn't started. So a lower form or spin of it may have been missed, and its energy and levels aren't settled. That charge may be the lowest in mid-gap, so the energy there isn't settled. The hybrid ran only on its structures, so a level beside a charge of +1 isn't settled here either.", "As the Fermi level rises through the gap, the defect's charge seems to go from +3 to +2, then 0, then −1. (+3/+2) lies 1.01 eV above the valence-band top and 3.86 eV below the conduction-band bottom. (+2/0) isn't settled, and came out 1.96 eV above the valence-band top and 2.91 eV below the conduction-band bottom. It takes more than one electron at once (negative U), and there the charge +1 lies 0.25 eV higher. (0/−1) lies 2.81 eV above the valence-band top and 2.06 eV below the conduction-band bottom.", "Counting from the valence-band top, the study from r²SCAN's energies, in the same gap, has (+3/+2) at 1.09 eV; (+2/0) at 1.83 eV; (0/−1) at 2.77 eV. Not all of that study's levels are settled.", "At a charge of −1, it has 2 Ga at 1.85 Å and 2 Ca at 2.32 to 2.47 Å, where O had 2 Ga at 1.86 Å and 2 Ca at 2.38 to 2.61 Å. At a charge of 0, with one unpaired electron and 86% of the atoms' spin on one N, it has 2 Ga at 1.90 Å and 1 Ca at 2.40 Å, where O had 2 Ga at 1.86 Å and 2 Ca at 2.38 to 2.61 Å (of which 1 Ca is now 2.95 Å away). At a charge of +2, with one unpaired electron and 91% of the atoms' spin on one N and one O, it has 1 O at 1.35 Å and 2 Ga at 1.94 to 1.99 Å, where O had 2 Ga at 1.86 Å and 2 Ca at 2.38 to 2.61 Å (of which 2 Ca are now 3.67 to 3.85 Å away), and lies 1.7 Å off the site, and one Ga atom has moved 0.9 Å away from the defect's site. At a charge of +3, with two unpaired electrons and 86% of the atoms' spin on one N and one O, it has 1 O at 1.25 Å, where O had 2 Ga at 1.86 Å and 2 Ca at 2.38 to 2.61 Å (of which 2 Ca are now 3.34 to 3.76 Å away and 2 Ga are now 2.08 to 2.21 Å away), and lies 1.4 Å off the site, and one Ga atom has moved 1.1 Å away from the defect's site.", "At a charge of +3, HSE06 leaves a force of 0.9 eV/Å, net of any in the perfect cell, on an atom, so that state might gain up to some tenths of an eV by relaxing.", "In the study in r²SCAN, the last hole at a charge of +3 is bound hardly more deeply, if at all, than one that traps itself in the perfect crystal, which gains 1.08 eV with its self-interaction avoided. So it may belong or pass to the host, and that charge may not be stable. HSE06 often makes so wide a gap too narrow, by a few tenths of an eV or, in the widest, by over 2 eV, so levels may lie further from one edge or both than is given, and one just inside the true gap may be missed."]}, "run_times": {"this_property": ["Our DFT code, r²SCAN single point (56 atoms, 3×3×3 k-mesh): 32 s on 4 vCPUs (AMD EPYC 9R05).", "Our DFT code, HSE06 single point (56 atoms, 8 k-points): 94 s on 32 vCPUs (AMD EPYC).", "Our DFT code, r²SCAN single point with band energies (56 atoms, 36 k-points, bands at 4 k-points): 30 s on 16 vCPUs (Intel Xeon).", "Our DFT code, r²SCAN DFPT Γ-point phonons, permittivity and Born charges with their ground state (56 atoms, 3×3×3 k-mesh, further k-points of its own for the field's response): 15 min on 16 vCPUs (Intel Xeon).", "pydefect, finite-size charge corrections, 27 runs: 2 to 3 s each on 4 vCPUs (AMD EPYC), summing to 69 s.", "Its runs, timed or not, include those on the perfect crystal, and the semilocal search for the defect's structures."]}}